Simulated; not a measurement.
{"formula": "C14H12O3", "space_group": "P-1", "property": "orbital make-up of the electronic states", "method": {"name": "r²SCAN+rVV10, with Löwdin's projections of the states", "program": "our DFT code", "known_error": "In our tests on 61 crystals, our DFT code and VASP agreed within 0.05 eV on a centre and 1 point on a share nine times in ten, but another choice of orbitals often changes a share by 10 to 60% of itself, and typically moves a centre by 0.1 eV, or by 0.3 for an early metal's d and 0.7 for a metal's p."}, "notes": ["Our DFT code projects the states on free atoms' orbitals, made orthogonal by Löwdin's method, and our own script averages over energy, so counts and shares are approximate.", "A shell's centre is the mean energy of the middle 80% of its filled states, over all its element's atoms, and its marks are the means around their 10% and 90% points. Its count includes its share of the bonds, so a formally empty shell has one too.", "What a shell has below the lowest energy that is counted, as in the 2s bands of N, O and F, is left out, so its count can be short.", "Energies are from the valence-band top, and states are counted down to −12 eV. A shell may have gaps between its marks, so its centre is a mean and needn't be a level. Weight in a distant band can pull a mark far out, and the centre too.", "The shares of the highest filled and the lowest empty state are means over any states that are degenerate with them. Those within 0.3 eV can differ, since a flatter band nearby can outweigh that state.", "The rest of the states lies in shells that aren't named, such as most elements' outer s, or in no orbital, as between the atoms.", "The remaining notes are on the crystal's structure and ground state.", "In a crystal of molecules, the gap in r²SCAN+rVV10 was typically 35 to 45% narrower than by G₀W₀ in our tests."], "structure": {"cell": {"a": 7.164, "b": 7.399, "c": 11.843, "alpha": 95.95, "beta": 96.78, "gamma": 115.46}, "sites": [["C", "2i", 0.0288, 0.0578, 0.1756], ["C", "2i", 0.0269, 0.8008, 0.3803], ["C", "2i", 0.07, 0.6703, 0.7962], ["C", "2i", 0.0718, 0.3156, 0.5397], ["C", "2i", 0.0918, 0.8594, 0.7767], ["C", "2i", 0.0975, 0.2225, 0.7252], ["C", "2i", 0.0696, 0.4381, 0.1353], ["C", "2i", 0.1753, 0.1671, 0.1083], ["C", "2i", 0.1889, 0.3552, 0.0877], ["C", "2i", 0.2854, 0.4476, 0.5638], ["C", "2i", 0.2576, 0.9389, 0.4035], ["C", "2i", 0.3118, 0.3491, 0.7501], ["C", "2i", 0.3178, 0.093, 0.0632], ["C", "2i", 0.4067, 0.4622, 0.6683], ["H", "2i", 0.0215, 0.6952, 0.542], ["H", "2i", 0.0851, 0.5848, 0.1189], ["H", "2i", 0.1659, 0.6093, 0.7586], ["H", "2i", 0.2048, 0.9457, 0.7261], ["H", "2i", 0.297, 0.4366, 0.0335], ["H", "2i", 0.2896, 0.0941, 0.3929], ["H", "2i", 0.326, -0.0567, 0.4915], ["H", "2i", 0.3565, 0.5394, 0.5008], ["H", "2i", 0.337, 0.8879, 0.3433], ["H", "2i", 0.4001, 0.3608, 0.8336], ["H", "2i", 0.426, 0.4369, 0.3124], ["H", "2i", 0.4625, 0.8463, 0.0253], ["O", "2i", 0.0047, 0.8697, 0.189], ["O", "2i", 0.3204, 0.9322, 0.0795], ["O", "2i", 0.4485, 0.2173, 0.0045]], "relaxed_in": "r²SCAN+rVV10", "starting_structure": "a measured one from the Crystallography Open Database"}, "values": {"filled_shells": {"C 2p": {"electrons_per_atom": 2.8, "centre_eV": -4.64, "lower_mark_eV": -9.2, "upper_mark_eV": -0.8}, "H 1s": {"electrons_per_atom": 0.7, "centre_eV": -5.43, "lower_mark_eV": -9.6, "upper_mark_eV": -3.0}, "O 2p": {"electrons_per_atom": 4.5, "centre_eV": -4.37, "lower_mark_eV": -9.0, "upper_mark_eV": -1.1}}, "shares_within_0.3_eV_of_the_valence_band_top_percent": {"C 2p": 75, "O 2p": 23, "H 1s": 1, "the rest": 1}, "shares_within_0.3_eV_of_the_conduction_band_bottom_percent": {"C 2p": 76, "O 2p": 19, "the rest": 5}, "shares_of_the_highest_filled_state_percent": {"C 2p": 76, "O 2p": 22, "H 1s": 1, "the rest": 1}, "shares_of_the_lowest_empty_state_percent": {"C 2p": 73, "O 2p": 21, "H 1s": 1, "the rest": 6}}, "ground_state": {"method": "r²SCAN+rVV10", "program": "our DFT code", "energy_above_hull_meV_per_atom": 187, "magnetic_order": "none"}, "notes_on_the_results": {"notes": ["The remaining notes are on the crystal's structure and ground state.", "Its volume ends 7% smaller and its cell's c ends 7% shorter than in the measured structure from which it began. The calculation leaves out thermal and zero-point expansion."]}, "run_times": {"this_property": ["Our DFT code, r²SCAN+rVV10 single point with density of states (58 atoms, 48 k-points, 405-point k-mesh for the density of states): 3.7 min on 16 vCPUs (Intel Xeon)."]}}